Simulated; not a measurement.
{"formula": "AgIrCl2F4", "space_group": "C2/m", "property": "lattice thermal conductivity", "of": {"temperature_K": 600}, "method": {"name": "the phonons' Boltzmann equation with three-phonon, four-phonon and isotope scattering but none by electrons or spins, and wave-like tunnelling between branches, on forces from r²SCAN", "program": "The DFT code, phono3py 4.13 and FourPhonon 1.3, with our own scripts for the force constants", "known_error": "In our tests near 300 K, some in PBEsol, crystals that were too anharmonic for this method or had imaginary modes came out at 0.3 to 4 times the measured value."}, "notes": ["The crystal is taken as perfectly ordered, and any mixing of its elements on one kind of site, as in a solid solution, would usually lower the conductivity, and greatly if their masses differ widely.", "The supercells' electrons are smeared by 0.2 eV, which weakens any anomaly that comes from the Fermi surface.", "Wavevectors q are in the reciprocal axes of the conventional cell.", "The values leave out spin–orbit coupling.", "The remaining notes are on the crystal's structure and ground state.", "Without a U, r²SCAN can turn an insulating oxide or halide with moments into a metal.", "The magnetic orders were compared without spin–orbit coupling, which is strong on Ir, and can change which is lowest.", "r²SCAN can give a metal moments that are too large, or that the real one lacks, and can choose the wrong order."], "caution": "Some of these results are doubtful; see the notes after them.", "structure": {"cell": {"a": 9.154, "b": 6.703, "c": 5.058, "beta": 118.6}, "sites": [["Ag", "2a", 0, 0, 0], ["Ir", "2d", 0, 0.5, 0.5], ["Cl", "4i", 0.2519, 0, 0.5087], ["F", "8j", 0.0809, 0.2966, 0.7997]], "relaxed_in": "r²SCAN", "starting_structure": "a calculated one, made by putting other elements into a structure from the Materials Project or the Crystallography Open Database and relaxing it with the learned potential PET-OMat"}, "values": {"conductivity_W_per_m_K": null}, "ground_state": {"method": "r²SCAN", "program": "dft", "energy_above_hull_meV_per_atom": 0, "magnetic_order": "ferromagnetic", "kind_of_order_is_decided_in_this_method": false}, "notes_on_the_results": {"notes": ["The conductivity isn't settled, since at 600 K the calculated widths of its phonons are on average 24.6% of their frequencies, counting none as over 100%, and we trust this perturbation theory only up to 8%. Without four-phonon scattering, whose calculated rates are unsure once they are so high, the mean width would be 7.5%. The fitted force constants give no imaginary phonon.", "The solution itself came to 0.53 W/(m K), as a mean over directions. That and the figures below may be far off, and count as no values. In our tests, crystals that were too anharmonic mostly came out at 0.4 to 0.9 times their measured conductivities, but CuI at 4 times. The force constants were fitted to the forces in 178 randomly displaced supercells, without the long-range forces of Born charges, which need a gap.", "By direction, the solution came to 0.56 W/(m K) along a, 0.48 along b and 0.40 along c, and its principal values are 0.38, 0.48 and 0.72. The lowest lies 14° from c.", "The forces are those of the ferromagnetic state that was calculated, at 0 K. Heat that the spins carry is left out, and so is their scattering of phonons. That scattering would lower the lattice's part, above all where the spins are disordered. In r²SCAN the crystal has no gap, or one of under 0.1 eV. Heat that electrons carry, which is most of a good metal's, is left out, and so is their scattering of phonons. In our test, InAs, InSb and black phosphorus, whose calculated gaps are under 0.1 eV, came within 13% of their measured conductivities. Cu, TiC and θ-TaN came within 15% of the lattice's part in published calculations that have that scattering, but W was 4 times as high. Al was about 2 to 3.5 times as high as published even without it. TiN, HfN, TaC and NbC, which were checked for their high values, were 4 to 9 times as high as published lattice parts.", "The heat capacity is 2.34 MJ/(m³ K). In displacements as large as classical thermal motion's, the cubic forces are 25% of the harmonic ones. The strongest bonds set that figure, which says little of a loosely held atom. Over all the modes, most of which carry little heat, the phonons' widths are on average 24.6% of their frequencies, and would be 7.5% without four-phonon scattering. Four-phonon collisions make 45% of the scattering of those that carry the heat.", "Half of the heat is carried by phonons below 39 cm⁻¹, and nine tenths below 164, in a spectrum that reaches 603 and whose widest gap runs from 344 to 510. Half is carried by free paths of over 0.94 nm, in modes that hold 3.3% of the heat capacity. Half is carried by phonons that are faster than 1.5 km/s, and half by those that live longer than 0.61 ps. These medians follow whichever modes still carry the heat, so more scattering can raise them.", "By frequency, in steps of 25 cm⁻¹ from zero, the shares of the heat are 28, 31, 4, 11, 5, 5, 8, 2 and 3%, with 3% above 225. By branch, counted from the lowest at each wavevector, the first 6 carry 19, 23, 18, 1, 1 and 3%, and the other 18 together 35%.", "These are the 8 modes with the largest shares of the heat on this mesh of 1,386 wavevectors, each with its number of equivalent wavevectors, its frequency, speed and lifetime, and their joint share: branch 3 at q = (1/7, 0, 0), ×2, 19 cm⁻¹, 3.3 km/s, 4.9 ps, 2.0%; branch 3 at q = (0, 0, 1/11), ×2, 18 cm⁻¹, 3.0 km/s, 5.5 ps, 1.9%; branch 2 at q = (1/7, 0, 0), ×2, 8 cm⁻¹, 1.4 km/s, 16 ps, 1.3%; branch 3 at q = (1/7, 1/9, 0), ×4, 22 cm⁻¹, 2.6 km/s, 2.7 ps, 1.1%; branch 3 at q = (0, 1/9, 0), ×2, 17 cm⁻¹, 3.0 km/s, 3.2 ps, 1.0%; branch 1 at q = (1/7, 0, −1/11), ×2, 9 cm⁻¹, 1.5 km/s, 10 ps, 0.9%; branch 3 at q = (1/7, 0, −1/11), ×2, 14 cm⁻¹, 2.1 km/s, 5.0 ps, 0.9%; branch 3 at q = (1/7, 1/9, 1/11), ×4, 35 cm⁻¹, 2.9 km/s, 1.8 ps, 0.8%. The modes nearest Γ also stand for the longer waves that the mesh misses, so their shares, and those of the lowest frequencies, depend on the mesh. The four-phonon rates are sampled at random, so the lifetime and share of a mode that is scattered mostly that way can be far off.", "It would be 59% higher without four-phonon scattering, the same with one isotope of each element, and the same by relaxation times. Tunnelling between modes gives 60% of it, or 0.32 W/(m K), which is left out of the shares of the heat above. Our own correction for the longest sound waves, which phono3py's mesh samples poorly, gives 3% of the conductivity. In grains of 100 nm, whose walls scatter every phonon, it is 0.52 W/(m K), or 98% as much. That includes 0.32 W/(m K) of tunnelling, which was calculated again with the walls' scattering added to the modes' widths. Of the heat in those grains, tunnelling aside, half is carried below 40 cm⁻¹ and nine tenths below 165, and the lowest three branches carry 59%. With tunnelling, the conductivity within such a grain is 0.55 W/(m K) along a, 0.48 along b and 0.40 along c. Tunnelling isn't calculated again for the mean values without four-phonon scattering and with one isotope of each element, but is held at 0.32 W/(m K).", "By the fitted force constants, the lowest optical mode at Γ is 56 cm⁻¹, with 100% of its kinetic energy on F; and the lowest mode of the waves that double the cell, at q = (1/2, 1/2, 1/2), is 31 cm⁻¹, with 38% of its kinetic energy on Ir, 37% on Ag, 14% on F and 11% on Cl. Under 40 cm⁻¹ the fit can be off by tens of cm⁻¹, and can hide a weak instability. A mode can be low because its atoms are heavy, so these shares needn't show which atom is held most loosely.", "At 600 K its phonons are strongly damped. Heat then also shifts their frequencies, which is left out, and can change the value by a third or more.", "A separate calculation of its harmonic spectrum, by frozen waves, found no imaginary mode at its own wavevectors.", "The remaining notes are on the crystal's structure and ground state.", "The crystal's relaxation began in space group P-1 with 8 atoms in the primitive cell, and ended within 0.03 Å of the higher symmetry of space group C2/m.", "The magnetic order is undecided, since the lowest states are too close to rank with confidence."]}, "run_times": {"this_property": ["Drawing of randomly displaced supercells: 1 s on 4 vCPUs (AMD EPYC).", "r²SCAN single point, 182 runs (spin-polarised): from 14 s (24 atoms, 36 k-points) to 2.5 min (40 atoms, 4×4×4 k-mesh) on 16 vCPUs, summing to 2.6 h.", "phono3py and FourPhonon, phonon Boltzmann transport with three-phonon scattering and randomly sampled four-phonon processes, after a fit of force constants to given forces (8 atoms, 1,386 three-phonon q-points): 6.0 min on 16 vCPUs (AMD EPYC).", "Together these used 43 vCPU-hours."]}}